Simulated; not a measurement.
{"series": "W in the voids of amorphous equal alloys of Ta", "what_changes": "the other metal", "about": "These values are gathered from the members' own records, and the series may have further members that aren't given here. A pair of members is compared in the methods that have both. The methods disagree on it if two put it in opposite orders, each by more than any stated margin, and it's otherwise too close to tell if one is within that margin. Signs are counted likewise. A percentage is null where the mean size is within the margin. Agreement between methods doesn't show that they're right.", "quantities": [{"quantity": "the mean solution energy of an extra atom that was put into a void, against its element, in eV", "methods_and_checks": ["Plane-wave PAW DFT, on paths that a learned potential proposed, in cells of 100 to 120 atoms that learned potentials quenched. The other methods are single points on them, and PBEsol's and RPBE's are scaled to their own volumes. This missed its check. In 16 scored cases in glasses of metals alone, the main method's mean barrier was on average 48% from the measured activation energy of diffusion (Hahn et al., 1987; Dörner and Mehrer, 1991; Sharma et al., 1994; Faupel et al., 2003; Rigoni et al., 2024), and too low in all, where our mark was 20%. So these single hops' barriers and rates shouldn't be taken for those of long-range diffusion. Changes between guests in one glass were off by a mean of 0.18 eV, or 65% of their measured size, and 8 of the 8 over 0.3 eV had the right sign. Ag's mean barrier in CuZr was 32% over a doubtful measurement that we had set aside beforehand. No solution energy was checked. Sites differ, so in nitrides and carbides a case's mean solution energy has a standard error of about 0.24 eV (34% of its typical size), and its mean barrier one of 0.23 eV (18%). In other hosts those are 0.16 eV (26%) and 0.18 eV (16%)."], "members": [{"member": "amorphous Co₅₀Ta₅₀"}, {"member": "amorphous Ni₅₀Ta₅₀", "note": "In 6 of 6 places it took a host atom's site.", "r²SCAN": 1.31, "PBEsol": 1.22, "RPBE": 1.19}, {"member": "amorphous Cu₅₀Ta₅₀", "note": "In 4 of 6 places it took a host atom's site.", "r²SCAN": 1.16, "PBEsol": 1.11, "RPBE": 1.12}, {"member": "amorphous Ru₅₀Ta₅₀", "note": "In 2 of 6 places it took a host atom's site. Its record has doubts on 1 of 6 places.", "r²SCAN": 1.07, "PBEsol": 0.87, "RPBE": 0.92}]}, {"quantity": "the mean barrier of the lowest single hop that was found from where it came to rest, in eV", "methods_and_checks": ["Plane-wave PAW DFT, on paths that a learned potential proposed, in cells of 100 to 120 atoms that learned potentials quenched. The other methods are single points on them, and PBEsol's and RPBE's are scaled to their own volumes. This missed its check. In 16 scored cases in glasses of metals alone, the main method's mean barrier was on average 48% from the measured activation energy of diffusion (Hahn et al., 1987; Dörner and Mehrer, 1991; Sharma et al., 1994; Faupel et al., 2003; Rigoni et al., 2024), and too low in all, where our mark was 20%. So these single hops' barriers and rates shouldn't be taken for those of long-range diffusion. Changes between guests in one glass were off by a mean of 0.18 eV, or 65% of their measured size, and 8 of the 8 over 0.3 eV had the right sign. Ag's mean barrier in CuZr was 32% over a doubtful measurement that we had set aside beforehand. No solution energy was checked. Sites differ, so in nitrides and carbides a case's mean solution energy has a standard error of about 0.24 eV (34% of its typical size), and its mean barrier one of 0.23 eV (18%). In other hosts those are 0.16 eV (26%) and 0.18 eV (16%)."], "members": [{"member": "amorphous Co₅₀Ta₅₀"}, {"member": "amorphous Ni₅₀Ta₅₀", "note": "In 6 of 6 places it took a host atom's site.", "r²SCAN": 1.32, "PBEsol": 1.27, "RPBE": 1.18}, {"member": "amorphous Cu₅₀Ta₅₀", "note": "In 4 of 6 places it took a host atom's site.", "r²SCAN": 1.31, "PBEsol": 1.23, "RPBE": 1.11}, {"member": "amorphous Ru₅₀Ta₅₀", "note": "In 2 of 6 places it took a host atom's site. Its record has doubts on 1 of 6 places.", "r²SCAN": 1.45, "PBEsol": 1.5, "RPBE": 1.36}]}, {"quantity": "the mean energy at that hop's top, against the guest's element, in eV", "methods_and_checks": ["Plane-wave PAW DFT, on paths that a learned potential proposed, in cells of 100 to 120 atoms that learned potentials quenched. The other methods are single points on them, and PBEsol's and RPBE's are scaled to their own volumes. This missed its check. In 16 scored cases in glasses of metals alone, the main method's mean barrier was on average 48% from the measured activation energy of diffusion (Hahn et al., 1987; Dörner and Mehrer, 1991; Sharma et al., 1994; Faupel et al., 2003; Rigoni et al., 2024), and too low in all, where our mark was 20%. So these single hops' barriers and rates shouldn't be taken for those of long-range diffusion. Changes between guests in one glass were off by a mean of 0.18 eV, or 65% of their measured size, and 8 of the 8 over 0.3 eV had the right sign. Ag's mean barrier in CuZr was 32% over a doubtful measurement that we had set aside beforehand. No solution energy was checked. Sites differ, so in nitrides and carbides a case's mean solution energy has a standard error of about 0.24 eV (34% of its typical size), and its mean barrier one of 0.23 eV (18%). In other hosts those are 0.16 eV (26%) and 0.18 eV (16%)."], "members": [{"member": "amorphous Co₅₀Ta₅₀"}, {"member": "amorphous Ni₅₀Ta₅₀", "note": "In 6 of 6 places it took a host atom's site.", "r²SCAN": 2.63, "PBEsol": 2.48, "RPBE": 2.37}, {"member": "amorphous Cu₅₀Ta₅₀", "note": "In 4 of 6 places it took a host atom's site.", "r²SCAN": 2.47, "PBEsol": 2.34, "RPBE": 2.22}, {"member": "amorphous Ru₅₀Ta₅₀", "note": "In 2 of 6 places it took a host atom's site. Its record has doubts on 1 of 6 places.", "r²SCAN": 2.51, "PBEsol": 2.37, "RPBE": 2.28}]}]}